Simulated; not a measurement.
{"formula": "Fe3Ga", "space_group": "P6_3/mmc", "property": "surface energy and work function", "of": {"face": "(1 0 -1 1)", "termination": "2 Fe, with FeGa at 1.02 Å beneath it as cut"}, "method": {"name": "r²SCAN on a slab", "program": "dft", "known_error": "In our r²SCAN tests on four faces of Fe and Ni, work functions were 0.25 to 1.0 eV too low, and Fe's mean surface energy matched measurement; other magnets' are untested."}, "notes": ["The slab was started in the crystal's magnetic order, and no other was tried at the face.", "The surface stress is rough: in our test on one face of a metal, it went from 0.8 to 1.9 N/m with the mesh and the thickness.", "The moments are sizes, for each element's outermost atoms, however deep those lie. Each is within a sphere whose radius is about 0.4 of its atom's shortest bond, so a change in that bond at the face changes the value by that alone.", "The cut breaks 31.5 Fe–Fe (2.55 to 2.69 Å) and 31.5 Fe–Ga (2.58 to 2.62 Å) bonds per nm², for the two new faces together.", "The slab is bare and stoichiometric. A learned potential (PET-OMat) chose its cut and starting positions, from which r²SCAN relaxed it. A reconstruction may have been missed, and no other thickness was tried.", "The remaining notes are on the crystal's structure and ground state.", "A real form can lie above another if it is made at high pressure or temperature. DFT can also misrank two forms, as r²SCAN puts rutile above anatase, and hcp Co above bcc.", "r²SCAN puts the magnetic metals Cr, Fe and Co too low in energy beside many of their compounds, so one that has been made can seem unstable, most of all where that element is among its competing phases.", "r²SCAN can give a metal moments that are too large, or that the real one lacks, and can choose the wrong order."], "structure": {"cell": {"a": 5.163, "c": 4.228}, "sites": [["Fe", "6h", 0.8405, 0.681, 0.25], ["Ga", "2c", "1/3", "2/3", 0.25]], "relaxed_in": "r²SCAN", "starting_structure": "a calculated one from the Materials Project", "slab": {"atoms": 32, "thickness_A": 12.3, "surface_cell": {"a": 5.16, "b": 6.67, "gamma": 67.2}}}, "values": {"surface_energy_J_per_m2": 2.09, "work_function_eV": 4.03, "tensile_surface_stress_averaged_over_directions_N_per_m": 0.7, "outer_atoms_move_out_from_slab_middle_A": {"Fe": -0.18}, "moment_within_spheres_of_topmost_atoms_μB": {"Fe": 2.91}, "their_moment_within_spheres_in_the_crystal_μB": {"Fe": 2.61}}, "ground_state": {"method": "r²SCAN", "program": "dft", "energy_above_hull_meV_per_atom": 38, "magnetic_order": "ferromagnetic"}, "notes_on_the_results": {"notes": ["The remaining notes are on the crystal's structure and ground state.", "The crystal lies 38 meV per atom above another structure of this formula, a measured one (COD 1525358) in space group Pm-3m."]}, "run_times": {"this_property": ["The learned potential PET-OMat, first guess at the structure, which DFT may not use (8 atoms): 9 s on 4 vCPUs (AMD EPYC).", "The learned potential PET-OMat, screening and relaxations of candidate slabs, 3 runs (at most 96 atoms): from 21 s (1 face) to 76 s (12 faces) on 16 vCPUs (AMD EPYC), summing to 2.3 min.", "r²SCAN relaxation in a fixed cell, 3 runs (spin-polarised, cell with vacuum): from 26 s (24 atoms, 49 k-points, 5 steps) to 2.0 min (32 atoms, 49 k-points, 6 steps) on 16 vCPUs, summing to 3.3 min.", "r²SCAN single point, 6 runs (spin-polarised): from 16 s (8 atoms, 1,936 k-points) to 1.7 min (32 atoms, 121 k-points, cell with vacuum) on 16 vCPUs (AMD EPYC), summing to 4.4 min.", "Together these used 2.7 vCPU-hours.", "These runs were for 3 cuts of its faces together."]}}